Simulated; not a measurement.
{"formula": "YCo", "space_group": "Cmcm", "property": "magnetic ground state among collinear orders", "method": {"name": "r²SCAN", "program": "dft", "known_error": "On metals of V to Ni other than oxides and halides in our tests, it told rightly whether a magnet has a net moment or is an antiferromagnet in 82 of 96, made strong magnets' net moments 14% too large on average, and gave moments to 13 of 22 that have no magnetic order."}, "notes": ["The moments are spins alone, and a site's is that within a sphere whose radius is about 0.4 of its atom's shortest bond.", "A real form can lie above another if it is made at high pressure or temperature. DFT can also misrank two forms, as r²SCAN puts rutile above anatase, and hcp Co above bcc.", "r²SCAN puts the magnetic metals Cr, Fe and Co too low in energy beside many of their compounds, so one that has been made can seem unstable, most of all where that element is among its competing phases.", "r²SCAN can give a metal moments that are too large, or that the real one lacks, and can choose the wrong order."], "caution": "Some of these results are doubtful; see the notes after them.", "structure": {"cell": {"a": 4.107, "b": 10.456, "c": 3.894}, "sites": [["Y", "4c", 0, 0.1431, 0.25], ["Co", "4c", 0, 0.4469, 0.25]], "relaxed_in": "r²SCAN", "starting_structure": "a calculated one from the Materials Project"}, "values": {"magnetic_order": "antiferromagnetic", "kind_of_order_is_decided_in_this_method": true, "net_moment_μB_per_formula_unit": 0.0, "site_moments_μB": {"Y": [0.06, -0.06], "Co": [1.48, -1.48]}, "list_of_orders": [{"order": "the ground state's order (spins opposed in none of the Co–Co pairs at 2.23 Å, all at 4.09 Å, half at 5.02 Å, all at 5.62 Å and half at 5.66 Å)", "energy_meV_per_magnetic_atom": -62}, {"order": "spins opposed in none of the Co–Co pairs at 2.23 Å, none at 4.09 Å, all at 5.02 Å, none at 5.62 Å and all at 5.66 Å", "energy_meV_per_magnetic_atom": -48}, {"order": "parallel spins", "energy_meV_per_magnetic_atom": 0}, {"order": "spins opposed in half of the Co–Co pairs at 2.23 Å, none at 4.09 Å, half at 5.02 Å, all at 5.62 Å and none at 5.66 Å (1.1 μB on Co)", "energy_meV_per_magnetic_atom": 116}, {"order": "spins opposed in all of the Co–Co pairs at 2.23 Å, none at 4.09 Å, all at 5.02 Å, none at 5.62 Å and none at 5.66 Å (0.4 μB on Co)", "energy_meV_per_magnetic_atom": 146}]}, "measured": ["Measured on YCo (amorphous): saturation moment per atom 0.3 μB (film, 4.2 K)."], "ground_state": {"method": "r²SCAN", "program": "dft", "energy_above_hull_meV_per_atom": 17}, "notes_on_the_results": {"notes": ["By their coarse meshes of k-points, the list's energies can be several meV off.", "The crystal lies 17 meV per atom above another structure of this formula, one from the Materials Project in space group R-3m.", "Spins are parallel out to 3.89 Å, and opposed in all of the Co–Co pairs at 4.11 Å and in all at 4.68 Å. The spins form alternating (110) layers, 3.8 Å apart.", "This is the lowest state found from ten collinear starts. The list's distances and energies, per Co, are from rougher runs with fewer k-points, on the structure relaxed from parallel spins. With the two compared states relaxed and with the full k-points, this state lies 65 meV per Co below parallel spins. The list leaves out further states, from +120 up.", "In its magnetic order, a distortion strains the crystal by up to 0.6%, which is averaged out in the structure that is given."]}}